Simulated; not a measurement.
{"material": "TiN(001) on Sr-ended SrHfO₃(101) (orthorhombic perovskite structure)", "family": "metal films on oxides and halides", "design": {"metal": "TiN(001)", "substrate": "SrHfO3(101):Sr"}, "interface": "TiN(001) on Sr-ended SrHfO₃(101) (orthorhombic perovskite structure)", "metal_structure": "rock salt", "model": "A clean film on a clean face, at 0 K. It is strained to a common cell with at least six of its atoms to a layer, and never to a smaller one or a multiple of that, even where the two lattices match, so it usually meets the face at many different sites. The work of adhesion is the work to part them, or twice the metal's surface energy if that is less. The contact angle follows from it by the Young–Dupré equation.", "method": "r²SCAN+rVV10 with PAW at 450 eV, in the DFT code. The learned potential PET-MAD searched for the face's reconstruction and the film's placing, and DFT relaxed the lowest that it found, with the ceramic's lower half held and the film's outer layers rigid. There is no dipole correction. Each material's crystal and surface energy, and an insulator's band edges, were calculated once beforehand, and aren't among this design's timed runs.", "check_against_measurements": {"summary": "The work of adhesion was compared with published wetting, mostly read at second hand (Harding 1970, Ogino 1973, Li 1992, Gladkikh 2015, and others). Nearly all is of liquid drops, whose works were divided by 0.78, the median ratio of the liquids' measured tensions to the calculated surface energies. On 46 pairs, changes were 0.73 J/m² off, against 0.84 for predicting none, but changes of substrate alone were no better than predicting none, and Fe, Co and Ni on silica came out about 1 J/m² too low. So the least change is supported only for a change of metal. A single contact angle, fitted to all pairs, does better, at 0.60. Pairs that reacted in the laboratory were left out, though some are allowed here, such as Ti on MgO. The angle was not scored, and the height and the barrier are unchecked. Three pairs that were found later, on Y₂O₃ and BaTiO₃, were missed by 0.4 to 0.6 J/m², and leave those figures nearly as they are. Only 16 of the listed crystals were compared, so the rest are unchecked, as are films of Sb, Bi and compounds.", "properties": {"work of adhesion": {"bar": "missed, with an error in a change of 0.73 J/m² where at most 0.45 was allowed, and 73% of signs right where 80% were needed", "least_change_taken_as_resolved": "0.8 J/m²"}}, "failed": {"a work of adhesion's change between two substrates": "an error in a change of 0.68 J/m², against a bar of 0.45 and 0.60 for predicting no change"}}, "known_limit": "The work to part is the strained film's, while the metal's surface energy is the unstrained one. The contact angle, the cap on the work of adhesion and any interface energy therefore mix the two, and may be biased where the strain changes the film's area by over 5%, as it does in this cell. The size of that bias wasn't calculated.", "warnings": ["This face's ending names its highest atoms, or an ionic crystal's highest cation, which needn't make up its whole outer plane.", "A barrier below about 1 eV may be no barrier at all, since r²SCAN's Fermi level stops near its own conduction edge, which lies up to 0.8 eV below HSE06's.", "The film is perfectly ordered, and none of its elements is let gather at a face. Its contact angle is only formal."], "work_of_adhesion_J_per_m2": 1.03, "work_to_part_J_per_m2": 1.03, "work_to_part_before_sides_relax_J_per_m2": 1.76, "work_to_part_by_PET_MAD_J_per_m2": 0.67, "given_back_as_sides_relax_J_per_m2": {"film": 0.64, "ceramic": 0.09}, "contact_angle_degrees": 115, "metal_surface_energy_J_per_m2": 1.78, "ceramic_surface_energy_mean_of_both_faces_J_per_m2": 1.5, "first_layer_above_highest_ceramic_atom_angstrom": 2.31, "first_layer_to_nearest_ceramic_atom": {"N–O": {"least_angstrom": 3.01, "mean_angstrom": 3.06, "film_atoms": 8, "film_atoms_near_the_least": 8, "near_means_within_angstrom": 0.35}, "N–Hf": {"least_angstrom": 4.65, "mean_angstrom": 4.76, "film_atoms": 8, "film_atoms_near_the_least": 8, "near_means_within_angstrom": 0.35}, "N–Sr": {"least_angstrom": 2.79, "mean_angstrom": 3.12, "film_atoms": 8, "film_atoms_near_the_least": 4, "near_means_within_angstrom": 0.35}, "Ti–O": {"least_angstrom": 2.04, "mean_angstrom": 3.0, "film_atoms": 8, "film_atoms_near_the_least": 4, "near_means_within_angstrom": 0.35}, "Ti–Hf": {"least_angstrom": 4.1, "mean_angstrom": 4.81, "film_atoms": 8, "film_atoms_near_the_least": 4, "near_means_within_angstrom": 0.35}, "Ti–Sr": {"least_angstrom": 2.83, "mean_angstrom": 3.18, "film_atoms": 8, "film_atoms_near_the_least": 4, "near_means_within_angstrom": 0.35}}, "in_the_top_angstrom_of_a_cell_of_the_bare_face": "4 O and 4 Sr", "area_angstrom2": 66.4, "film_principal_strains": [-0.0348, -0.0368], "angle_as_laid_between_film_shortest_in_plane_bond_and_face_shortest_repeat_degrees": 0.0, "k_mesh": [3, 3, 1], "electron_barrier_with_HSE06_edges_eV": 0.99, "ceramic_HSE06_gap_on_its_mesh_eV": 5.88, "barrier_range_over_the_middle_atoms_eV": 0.32, "barrier_definition": "The bulk's HSE06 conduction edge, lined up on the electrostatic potential at the slab's middle atoms, less the slab's r²SCAN+rVV10 Fermi level. The range is the span of those atoms' line-ups. That span is between single sites of a thin, relaxed slab, and isn't the mean's error. In 173 test designs the innermost atoms alone moved the mean by at most about 0.25 eV.", "bulk_HSE06_and_r2SCAN_edges_seconds_on_16_CPUs": 79, "crystals": ["SrHfO₃ is indexed in Pnma, with a = 5.781 Å, b = 8.139 Å, c = 5.754 Å, as DFT relaxed it. It started from the Materials Project's entry mp-3378, which PET-MAD relaxed first."], "structure_relaxed_by_PET_MAD": {"cell_angstrom": [[0.0, 8.139, 0.0], [-8.156, 0.0, 0.0], [0.0, 0.0, 30.373]], "elements": ["O", "O", "O", "O", "Hf", "Hf", "Hf", "Hf", "O", "O", "O", "O", "Sr", "Sr", "O", "O", "O", "O", "Sr", "Sr", "O", "O", "O", "O", "Hf", "Hf", "Hf", "Hf", "O", "O", "O", "O", "Sr", "Sr", "O", "O", "O", "O", "Sr", "Sr", "O", "O", "O", "O", "Hf", "Hf", "Hf", "Hf", "O", "O", "O", "O", "Sr", "Sr", "O", "O", "O", "O", "Sr", "Sr", "Ti", "Ti", "Ti", "Ti", "Ti", "Ti", "Ti", "Ti", "N", "N", "N", "N", "N", "N", "N", "N", "Ti", "Ti", "Ti", "Ti", "Ti", "Ti", "Ti", "Ti", "N", "N", "N", "N", "N", "N", "N", "N", "Ti", "Ti", "Ti", "Ti", "Ti", "Ti", "Ti", "Ti", "N", "N", "N", "N", "N", "N", "N", "N", "Ti", "Ti", "Ti", "Ti", "Ti", "Ti", "Ti", "Ti", "N", "N", "N", "N", "N", "N", "N", "N"], "positions_angstrom": [[-6.122, 2.038, 5.5], [-4.033, 4.129, 5.71], [-4.033, 8.087, 5.711], [-1.865, 6.107, 5.634], [-6.05, 0.064, 5.914], [-2.015, 8.111, 5.94], [-2.015, 4.103, 5.939], [-6.05, 4.012, 5.914], [-2.011, 2.037, 6.118], [-8.111, 0.047, 6.132], [-8.111, 4.029, 6.132], [-6.13, 6.108, 6.062], [-4.105, 6.106, 7.646], [-8.143, 6.106, 7.68], [-5.843, 3.756, 7.849], [-5.844, 0.319, 7.849], [-2.254, 7.852, 7.866], [-2.255, 4.36, 7.866], [-8.049, 2.038, 7.774], [-3.907, 2.037, 7.86], [-1.764, 2.035, 9.518], [-8.105, 4.385, 9.659], [-8.106, 7.824, 9.66], [-5.722, 6.105, 9.631], [-1.977, 0.008, 9.923], [-6.075, 0.005, 9.916], [-6.074, 4.066, 9.916], [-1.978, 4.063, 9.923], [-6.416, 2.035, 10.115], [-4.029, 0.302, 10.154], [-4.029, 3.768, 10.154], [-2.215, 6.104, 10.237], [-0.002, 6.105, 11.79], [-4.154, 6.108, 11.817], [-1.765, 3.779, 11.967], [-1.767, 0.294, 11.967], [-6.243, 7.876, 11.974], [-6.245, 4.336, 11.973], [-3.936, 2.036, 11.95], [-8.056, 2.038, 12.001], [-5.689, 2.038, 13.832], [-4.004, 4.434, 13.865], [-4.004, 7.783, 13.868], [-1.588, 6.109, 13.833], [-6.086, 8.132, 14.037], [-6.084, 4.082, 14.037], [-1.991, -0.001, 14.016], [-1.993, 4.079, 14.014], [-2.324, 2.039, 14.196], [-8.078, 0.369, 14.123], [-8.078, 3.71, 14.124], [-6.357, 6.108, 14.268], [-4.178, 6.107, 15.799], [-0.14, 6.105, 15.836], [-5.792, 3.987, 16.111], [-5.792, 0.089, 16.113], [-1.88, 8.03, 16.088], [-1.879, 4.188, 16.087], [-8.385, 2.041, 15.884], [-4.178, 2.036, 15.845], [-9.919, 8.134, 18.318], [-7.846, 6.108, 18.7], [-13.985, 8.15, 18.254], [-11.932, 6.109, 18.71], [-9.919, 4.085, 18.321], [-7.845, 10.178, 18.706], [-13.984, 4.069, 18.258], [-11.928, 10.178, 18.713], [-7.864, 8.145, 18.336], [-13.966, 6.11, 18.338], [-11.946, 8.146, 18.376], [-9.893, 6.11, 18.383], [-7.864, 4.075, 18.334], [-13.965, 10.179, 18.388], [-11.946, 4.075, 18.375], [-9.894, 10.179, 18.328], [-9.894, 10.179, 20.589], [-7.858, 8.143, 20.595], [-13.976, 10.179, 20.607], [-11.94, 8.143, 20.604], [-9.895, 6.11, 20.6], [-7.858, 4.074, 20.594], [-13.977, 6.11, 20.596], [-11.94, 4.074, 20.604], [-9.896, 8.144, 20.544], [-7.857, 6.108, 20.657], [-13.975, 8.144, 20.541], [-11.936, 6.108, 20.662], [-9.896, 4.075, 20.544], [-7.856, 10.178, 20.66], [-13.975, 4.075, 20.541], [-11.935, 10.178, 20.664], [-9.896, 8.146, 22.76], [-7.857, 6.111, 22.76], [-13.974, 8.146, 22.76], [-11.935, 6.111, 22.76], [-9.896, 4.076, 22.76], [-7.857, 10.181, 22.76], [-13.974, 4.076, 22.76], [-11.935, 10.181, 22.76], [-7.857, 8.146, 22.76], [-13.974, 6.111, 22.76], [-11.935, 8.146, 22.76], [-9.896, 6.111, 22.76], [-7.857, 4.076, 22.76], [-13.974, 10.181, 22.76], [-11.935, 4.076, 22.76], [-9.896, 10.181, 22.76], [-9.896, 10.181, 24.873], [-7.857, 8.146, 24.873], [-13.974, 10.181, 24.873], [-11.935, 8.146, 24.873], [-9.896, 6.111, 24.873], [-7.857, 4.076, 24.873], [-13.974, 6.111, 24.873], [-11.935, 4.076, 24.873], [-9.896, 8.146, 24.873], [-7.857, 6.111, 24.873], [-13.974, 8.146, 24.873], [-11.935, 6.111, 24.873], [-9.896, 4.076, 24.873], [-7.857, 10.181, 24.873], [-13.974, 4.076, 24.873], [-11.935, 10.181, 24.873]]}, "structure_relaxed_by_DFT": {"cell_angstrom": [[0.0, 8.139, 0.0], [-8.156, 0.0, 0.0], [0.0, 0.0, 30.373]], "elements": ["O", "O", "O", "O", "Hf", "Hf", "Hf", "Hf", "O", "O", "O", "O", "Sr", "Sr", "O", "O", "O", "O", "Sr", "Sr", "O", "O", "O", "O", "Hf", "Hf", "Hf", "Hf", "O", "O", "O", "O", "Sr", "Sr", "O", "O", "O", "O", "Sr", "Sr", "O", "O", "O", "O", "Hf", "Hf", "Hf", "Hf", "O", "O", "O", "O", "Sr", "Sr", "O", "O", "O", "O", "Sr", "Sr", "Ti", "Ti", "Ti", "Ti", "Ti", "Ti", "Ti", "Ti", "N", "N", "N", "N", "N", "N", "N", "N", "Ti", "Ti", "Ti", "Ti", "Ti", "Ti", "Ti", "Ti", "N", "N", "N", "N", "N", "N", "N", "N", "Ti", "Ti", "Ti", "Ti", "Ti", "Ti", "Ti", "Ti", "N", "N", "N", "N", "N", "N", "N", "N", "Ti", "Ti", "Ti", "Ti", "Ti", "Ti", "Ti", "Ti", "N", "N", "N", "N", "N", "N", "N", "N"], "positions_angstrom": [[-6.122, 2.038, 5.5], [-4.033, 4.129, 5.71], [-4.033, 8.087, 5.711], [-1.865, 6.107, 5.634], [-6.05, 0.064, 5.914], [-2.015, 8.111, 5.94], [-2.015, 4.103, 5.939], [-6.05, 4.012, 5.914], [-2.011, 2.037, 6.118], [-8.111, 0.047, 6.132], [-8.111, 4.029, 6.132], [-6.13, 6.108, 6.062], [-4.105, 6.106, 7.646], [-8.143, 6.106, 7.68], [-5.843, 3.756, 7.849], [-5.844, 0.319, 7.849], [-2.254, 7.852, 7.866], [-2.255, 4.36, 7.866], [-8.049, 2.038, 7.774], [-3.907, 2.037, 7.86], [-1.764, 2.035, 9.518], [-8.105, 4.385, 9.659], [-8.106, 7.824, 9.66], [-5.722, 6.105, 9.631], [-1.977, 0.008, 9.923], [-6.075, 0.005, 9.916], [-6.074, 4.066, 9.916], [-1.978, 4.063, 9.923], [-6.416, 2.035, 10.115], [-4.029, 0.302, 10.154], [-4.029, 3.768, 10.154], [-2.215, 6.104, 10.237], [0.003, 6.106, 11.803], [-4.16, 6.106, 11.827], [-1.746, 3.766, 11.936], [-1.746, 0.306, 11.936], [-6.26, 7.874, 11.951], [-6.261, 4.337, 11.952], [-3.936, 2.035, 11.969], [-8.04, 2.036, 12.029], [-5.717, 2.037, 13.802], [-4.018, 4.413, 13.8], [-4.017, 7.8, 13.798], [-1.632, 6.106, 13.77], [-6.09, 8.129, 14.029], [-6.09, 4.084, 14.028], [-2.0, -0.006, 13.983], [-2.0, 4.078, 13.983], [-2.334, 2.037, 14.136], [-8.087, 0.355, 14.114], [-8.087, 3.719, 14.116], [-6.376, 6.106, 14.238], [-4.095, 6.107, 15.782], [-0.185, 6.104, 15.835], [-5.769, 3.992, 16.088], [-5.768, 0.085, 16.084], [-1.948, 8.015, 16.031], [-1.949, 4.199, 16.03], [-8.465, 2.036, 15.899], [-4.134, 2.037, 15.836], [-9.944, 8.129, 18.326], [-7.854, 6.11, 18.656], [-14.0, 8.15, 18.126], [-11.955, 6.109, 18.667], [-9.944, 4.089, 18.328], [-7.855, 10.179, 18.665], [-14.001, 4.068, 18.12], [-11.946, 10.179, 18.673], [-7.872, 8.146, 18.324], [-13.982, 6.109, 18.37], [-11.974, 8.145, 18.393], [-9.91, 6.109, 18.353], [-7.872, 4.073, 18.321], [-13.98, 10.179, 18.418], [-11.974, 4.073, 18.392], [-9.91, 10.178, 18.289], [-9.907, 10.179, 20.53], [-7.867, 8.145, 20.57], [-13.993, 10.179, 20.596], [-11.969, 8.145, 20.585], [-9.909, 6.11, 20.552], [-7.867, 4.074, 20.569], [-13.994, 6.109, 20.587], [-11.969, 4.074, 20.584], [-9.917, 8.144, 20.551], [-7.875, 6.109, 20.631], [-13.996, 8.143, 20.57], [-11.952, 6.109, 20.637], [-9.916, 4.075, 20.552], [-7.874, 10.179, 20.638], [-13.995, 4.076, 20.568], [-11.949, 10.179, 20.642], [-9.914, 8.145, 22.758], [-7.875, 6.11, 22.758], [-13.993, 8.145, 22.758], [-11.954, 6.11, 22.758], [-9.914, 4.075, 22.758], [-7.875, 10.18, 22.758], [-13.993, 4.075, 22.758], [-11.954, 10.18, 22.758], [-7.875, 8.145, 22.758], [-13.993, 6.11, 22.758], [-11.954, 8.145, 22.758], [-9.914, 6.11, 22.758], [-7.875, 4.075, 22.758], [-13.993, 10.18, 22.758], [-11.954, 4.075, 22.758], [-9.914, 10.18, 22.758], [-9.914, 10.18, 24.87], [-7.875, 8.145, 24.87], [-13.993, 10.18, 24.87], [-11.954, 8.145, 24.87], [-9.914, 6.11, 24.87], [-7.875, 4.075, 24.87], [-13.993, 6.11, 24.87], [-11.954, 4.075, 24.87], [-9.914, 8.145, 24.87], [-7.875, 6.11, 24.87], [-13.993, 8.145, 24.87], [-11.954, 6.11, 24.87], [-9.914, 4.075, 24.87], [-7.875, 10.18, 24.87], [-13.993, 4.075, 24.87], [-11.954, 10.18, 24.87]]}, "run_times": ["search of a film's placings with PET-MAD (124 atoms): 81 s on 16 vCPUs (Intel Xeon).", "r²SCAN+rVV10 relaxation of a slab, 5 runs (60 to 124 atoms): 39 to 382 s each on 16 vCPUs (AMD EPYC).", "r²SCAN+rVV10 levels of a slab (124 atoms): 89 s on 16 vCPUs (AMD EPYC)."]}